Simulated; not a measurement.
{"formula": "Rb4OTe", "space_group": "Cmcm", "property": "electric field gradients and quadrupole couplings", "method": {"name": "r²SCAN+rVV10", "program": "dft", "known_error": "In our tests on 74 crystals, 83 quadrupole couplings of various elements lay typically 10% from the measured ones, and within 25% four times in five, though small ones can be far off."}, "notes": ["The gradients are for atoms at rest. Vzz is the tensor's principal value of largest size. A coupling is the size of eQVzz/h, for the isotope's tabulated quadrupole moment Q (Stone, IAEA, INDC(NDS)-0833, 2021). A site's number counts its element's sites in the structure's order.", "Spin–orbit coupling is left out, which can move the gradients at and beside Te. In our tests it moved some heavy elements' by next to nothing, and Bi's in Bi₂Se₃ by over half.", "The remaining notes are on the crystal's structure and ground state.", "The gap in r²SCAN+rVV10 is typically 20 to 30% too narrow, by our tests."], "caution": "Some of these results are doubtful; see the notes after them.", "values": {"sites": {"Rb1": {"Vzz_1e21_V_per_m2": -16.0, "asymmetry": 0.05, "Vzz_axis": "towards a neighbouring O", "isotope": "87Rb", "quadrupole_coupling_size_MHz": 51.7, "highest_NQR_line_MHz": 25.9}, "Rb2": {"Vzz_1e21_V_per_m2": -11.5, "asymmetry": 0.17, "Vzz_axis": "along a (towards a neighbouring O)", "isotope": "87Rb", "quadrupole_coupling_size_MHz": 37.3, "highest_NQR_line_MHz": 18.7}, "Rb3": {"Vzz_1e21_V_per_m2": -5.29, "asymmetry": 0.21, "Vzz_axis": "at 16° to its shortest bond (to O)", "isotope": "87Rb", "quadrupole_coupling_size_MHz": 17.1, "highest_NQR_line_MHz": 8.6}, "O": {"Vzz_1e21_V_per_m2": 2.01, "asymmetry": 0.67, "isotope": "17O", "quadrupole_coupling_size_MHz": 1.24, "highest_NQR_line_MHz": 0.347}, "Te": {"Vzz_1e21_V_per_m2": -3.49, "asymmetry": 0.9}}}, "structure": {"cell": {"a": 5.694, "b": 18.806, "c": 7.825}, "sites": [["Rb", "4a", 0, 0, 0], ["Rb", "4c", 0, 0.4202, 0.25], ["Rb", "8f", 0, 0.1915, 0.501], ["O", "4c", 0, 0.8952, 0.25], ["Te", "4c", 0, 0.6225, 0.25]], "relaxed_in": "r²SCAN+rVV10", "starting_structure": "a calculated one from the Alexandria database"}, "ground_state": {"method": "r²SCAN+rVV10", "program": "dft", "energy_above_hull_meV_per_atom": 19, "magnetic_order": "none"}, "notes_on_the_results": {"notes": ["Where the asymmetry is near 1, Vzz's sign and axis say little."]}, "run_times": {"this_property": ["r²SCAN+rVV10 single point with electric field gradients (12 atoms, 120 k-points): 37 s on 4 vCPUs (Intel Xeon)."]}}